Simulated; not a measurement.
{"formula": "InAs", "space_group": "F-43m", "property": "point defect", "of": {"defect": "Ti on In's site"}, "method": {"name": "r²SCAN+rVV10 supercell at one k-point, searched from several starting structures in PBEsol, corrected for its size, and set against HSE06's band edges, with the energies of the states that are stable or nearly so from a larger supercell of 128 atoms", "program": "VASP 6.6.1, with our DFT code for the band edges and the permittivity, and pydefect 0.10.1 for the correction", "known_error": "Twenty-nine levels of Ti to Cu, nearly all in tetrahedral semiconductors, were 0.2 eV from measured ones on average, but both in gaps of over 3.5 eV were 0.8 too high; formation energies were 0.5 eV off for Schottky and Frenkel pairs, nearly all in halides, and a like calculation of neutral oxygen vacancies was 0.8 eV off; those tests had no larger supercell. This method failed a later check on impurities in Ge, which was that check's only host with a gap under 1 eV. It missed 7 of 21 measured levels, and we allowed at most a fifth. With each missed one put at a band edge, it was off by 24% of the gap on average, and a guess of mid-gap by 23%. That leaves out 9 more, which it hadn't settled or hadn't been run for. This method failed a later check on 3d metals on a host atom's site, though it would have passed without the cases in Ge. It missed 8 of 35 measured levels, and we allowed at most a fifth. With each missed one put at a band edge, it was off by 19% of the gap on average, and a guess of mid-gap by 23%. That leaves out 10 more, which it hadn't been run for. Of the 19 in hosts other than Ge it missed 1, and was off by 10%, against that guess's 24%."}, "notes": ["Charges from +1 to −3 were calculated, in a supercell of 54 atoms whose images lie 12.9 Å apart. There, at one mean-value k-point, away from Γ, VASP relaxed 19 defect structures with PBEsol, and then, with r²SCAN+rVV10, the best at each charge that the defect held. A relaxation stops, often at its first step in the second functional, once it is predicted to gain under 4 meV more in the first or 8 meV in the second, and that gain is counted. One that runs out of steps may have up to 50 meV left. The size correction (after Kumagai and Oba) uses a static permittivity of 14.9, from our DFT code's perturbation theory with r²SCAN. That functional gives this crystal a direct gap of only 0.15 eV, so the permittivity is a rough one, from a coarse k-mesh that avoids the points of high symmetry.", "Where Ti has a partly filled d or f shell, its levels are less sure, since r²SCAN misplaces such a shell."], "caution": "Some of these results are doubtful; see the notes after them.", "structure": {"cell": {"a": 6.082}, "sites": [["In", "4a", 0, 0, 0], ["As", "4c", 0.25, 0.25, 0.25]], "relaxed_in": "r²SCAN+rVV10", "starting_structure": "a measured one from the Crystallography Open Database"}, "values": {"host_band_gap_eV": 0.43, "stable_charges": [1, 0], "transition_levels": [{"charges": "+1/0", "above_valence_band_eV": 0.42, "below_conduction_band_eV": 0.0, "kind": "shallow donor"}], "formation_energy_with_fermi_level_at_valence_band_top_eV": {"+1": 1.0, "0": 1.43}, "formation_energy_with_fermi_level_in_mid_gap_eV": 1.22, "growth_for_these_energies": {"favours_the_defect": "most", "chemical_potentials_from_elements_at_0_K_eV": {"Ti": -2.14, "In": -0.69}, "in_equilibrium_with": ["solid TiAs from the Materials Project"]}}, "ground_state": {"method": "r²SCAN+rVV10", "program": "our DFT code", "energy_above_hull_meV_per_atom": 0, "magnetic_order": "none"}, "notes_on_the_results": {"notes": ["Aligned by the mean electrostatic potential, HSE06's valence-band top lies 0.14 eV below r²SCAN+rVV10's, and its conduction-band bottom 0.16 eV above r²SCAN+rVV10's, whose gap is 0.13 eV with the supercell's settings. Unless it is said below, a deep level stays put while those edges move, so its depth changes by that edge's shift.", "With r²SCAN+rVV10, VASP also relaxed the states that are stable or nearly so in a larger supercell, of 128 atoms whose images lie 17.2 Å apart, and corrected them likewise. That changed their energies by −0.02 eV at +1 and 0.00 eV at 0. The results include those changes, while the structures and any other state's energy are the first cell's. Counting from the valence-band top, the first cell alone gave (+1/0) shallow, under 0.01 eV from the conduction-band bottom by a hydrogen-like model.", "The level (+1/0) is shallow: no deeper state of its electron was found by a search that began in PBEsol, and a hydrogen-like model with a calculated band mass of 0.046 free-electron masses binds it by under 0.01 eV.", "At a charge of +1, it has 4 As at 2.50 Å, where In had 4 As at 2.63 Å.", "With the Fermi level at the valence-band top, the formation energy is 2.73 eV at a charge of −1. By these runs that charge is never stable, and in a larger cell the defect may not keep it.", "With so narrow a gap in r²SCAN the bands are far from parabolic, so the band mass is rough, and so is a shallow level's depth. Only the nearest neighbours are listed, so longer bonds may be left out.", "The functionals r²SCAN+rVV10, HSE06 and DD-RSH-CAM disagree on whether this defect can turn positive (a donor level): in r²SCAN+rVV10 and HSE06 it is stable at a charge of +1 and 0; in DD-RSH-CAM at 0. A level counts here however deep it is, and needn't dope the crystal. The one level that can be compared is (+1/0): r²SCAN+rVV10 and HSE06 put it 98% and 88% of the way up their gaps, and differ by 10% of the gap. In r²SCAN+rVV10 it is taken as shallow, with a hydrogen-like model's depth. These results aren't independent: each hybrid starts from r²SCAN+rVV10's structures and spins and tries no other charge, and r²SCAN+rVV10 takes HSE06's band edges.", "Across a series of dopants on In's site in this crystal, r²SCAN+rVV10 and HSE06 only partly agree on the trend of the levels that both give as values. Among 14 dopants, 27 pairs of those levels have the same charges and lie at least 5% of the gap apart in some functional, and both put 20 of these pairs in the same order. That leaves out any level that one of them doesn't settle, on which they may agree less. On whether a dopant can turn positive, negative, both or neither anywhere in the gap, they agree for 20 of the 21 whose stable charges both give. DD-RSH-CAM has too few of those levels to be compared.", "The remaining notes are on the crystal's structure and ground state.", "In r²SCAN+rVV10, a gap as narrow as this crystal's is often half the real one, or less."]}, "run_times": {"this_property": ["Our DFT code, r²SCAN single point, 2 runs (2 atoms): 2 s (6×6×6 k-mesh) and 6 s (9×9×9 k-mesh) on 4 vCPUs (AMD EPYC 9R45).", "Our DFT code, r²SCAN single point with band energies, 4 runs (2 atoms, 7×7×7 k-mesh): from 3 s (bands at 2 k-points) to 5 s (bands at 4 k-points) on 4 vCPUs, summing to 16 s.", "Our DFT code, HSE06 single point with band energies, 2 runs (2 atoms, 7×7×7 k-mesh): 5 s (bands at 1 k-point) and 17 s (bands at 2 k-points) on 16 vCPUs (AMD EPYC).", "Our DFT code, r²SCAN DFPT permittivity and Born charges with their ground state (2 atoms, 5×5×5 k-mesh): 16 s on 4 vCPUs (Intel Xeon Platinum 8488C).", "Our DFT code, r²SCAN DFPT Γ-point phonons with their ground state (2 atoms, 5×5×5 k-mesh): 31 s on 4 vCPUs (Intel Xeon Platinum 8259CL).", "pydefect, finite-size charge corrections, 27 runs: 2 to 5 s each on 4 vCPUs, summing to 86 s.", "Its runs, timed or not, include those on the perfect crystal, and any on an element, but not those behind its hull of competing phases."]}}